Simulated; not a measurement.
{"formula": "ZnAlAsS", "space_group": "R3m", "property": "Bader charges", "method": {"name": "r²SCAN, with Bader's analysis of the density", "program": "our DFT code", "known_error": "In our tests on over 100 crystals, our DFT code's and VASP's mean charges of an element differed by 0.01 e in the median, and by about 0.3 e at most, in perchlorates, where our DFT code's match a calculation with all the electrons."}, "notes": ["A Bader charge is not an oxidation state: in a salt it's usually smaller, and in an alloy it also counts how the atoms share the space.", "Our own script averages the atoms' charges, and gives any maximum of the density on a bond between two like atoms of a non-metal or metalloid to those atoms.", "The remaining notes are on the crystal's structure and ground state.", "The gap in r²SCAN is typically 20 to 30% too narrow, by our tests."], "structure": {"cell": {"a": 3.932, "c": 19.067}, "sites": [["Zn", "3a", 0, 0, 0], ["Al", "3a", 0, 0, 0.4972], ["As", "3a", 0, 0, 0.8733], ["S", "3a", 0, 0, 0.3762]], "relaxed_in": "r²SCAN", "starting_structure": "a calculated one from the Alexandria database"}, "values": {"mean_charges_e": {"Zn": 0.87, "Al": 2.17, "As": -1.83, "S": -1.2}, "mean_basin_volumes_Å3": {"Zn": 14.5, "Al": 6.5, "As": 35.6, "S": 28.5}}, "ground_state": {"method": "r²SCAN", "program": "our DFT code", "energy_above_hull_meV_per_atom": 3, "magnetic_order": "none"}, "run_times": {"this_property": ["Our DFT code, r²SCAN single point with Bader charges (4 atoms, 500 k-points): 11 s on 4 vCPUs (AMD EPYC)."]}}